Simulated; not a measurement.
{"formula": "Tl3Y2ScTe6", "space_group": "C2/m", "property": "effective masses", "method": {"name": "r²SCAN+rVV10 without spin–orbit coupling or phonons, as the bare bands' conductivity masses, averaged over each edge's carriers at 300 K", "program": "The DFT code and BoltzTraP2 26.3.1", "known_error": "In our tests against HSE06 with spin–orbit coupling, r²SCAN's mean masses were 8% off for the electrons of 12 semiconductors and 13% off for the holes of nine, which were mostly too light."}, "notes": ["A carrier's mass is the harmonic mean over directions.", "The distance to the next band is the least at one k-point, among the states within 0.1 eV of the edge.", "Spin–orbit coupling on its heavy atoms can change the masses markedly.", "Coordinates of k are in the reciprocal axes of the conventional cell.", "The remaining notes are on the crystal's structure and ground state.", "Without spin–orbit coupling, a narrow gap in r²SCAN+rVV10 of a compound of Sb, Te, Hg or Tl can be too wide as well as too narrow.", "With spin–orbit coupling a gap in r²SCAN+rVV10 is usually too narrow, so it needn't be nearer the real one than the gap without."], "structure": {"cell": {"a": 7.544, "b": 13.057, "c": 8.451, "beta": 107.3}, "sites": [["Tl", "2a", 0, 0, 0], ["Tl", "4g", 0, 0.3286, 0], ["Y", "4h", 0, 0.166, 0.5], ["Sc", "2d", 0, 0.5, 0.5], ["Te", "4i", 0.2499, 0, 0.7148], ["Te", "8j", 0.2309, 0.3392, 0.7106]], "relaxed_in": "r²SCAN+rVV10", "starting_structure": "a calculated one from the Alexandria database"}, "values": {"electron_mass_mₑ": 0.81, "electron_masses_by_direction_mₑ": {"along a": 0.48, "along b": 0.65, "normal to the ab plane": 12}, "electron_density_of_states_mass_mₑ": 3.7, "effective_density_of_conduction_states_at_300_K_per_cm3": 1.8e+20, "conduction_bottom_at": "zone-boundary point k = (0.5, 0.5, −0.5)", "distance_to_the_next_conduction_band_eV": 0.09, "hole_mass_mₑ": 0.21, "hole_masses_by_direction_mₑ": {"at 2° from the normal to the ab plane": 0.15, "across that direction": 0.27}, "hole_density_of_states_mass_mₑ": 0.21, "effective_density_of_valence_states_at_300_K_per_cm3": 2.5e+18, "valence_top_at": "zone-boundary point k = (0, 0, 0.5)", "distance_to_the_next_valence_band_eV": 0.92}, "ground_state": {"method": "r²SCAN+rVV10", "program": "dft", "energy_above_hull_meV_per_atom": 5, "magnetic_order": "none"}, "run_times": {"this_property": ["r²SCAN+rVV10 single point with band energies, 6 runs (12 atoms, 63 k-points): from 7 s (bands at 55 k-points) to 58 s (bands at 320 k-points) on 16 vCPUs, summing to 3.9 min.", "r²SCAN+rVV10 single point with band energies (12 atoms, 63 k-points, bands at 1 k-point): 34 s on 4 vCPUs (Intel Xeon).", "BoltzTraP2, band interpolation and Boltzmann transport (12 atoms, 4 bands, 695 irreducible k-points): 37 s on 4 vCPUs (AMD EPYC).", "Together these used 68 vCPU-minutes."]}}